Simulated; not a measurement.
{"formula": "LaPtCuSn2", "space_group": "P2_1/m", "property": "Bader charges", "method": {"name": "r²SCAN, with Bader's analysis of the density", "program": "our DFT code", "known_error": "In our tests on over 100 crystals, our DFT code's and VASP's mean charges of an element differed by 0.01 e in the median, and by about 0.3 e at most, in perchlorates, where our DFT code's match a calculation with all the electrons."}, "notes": ["Sites are numbered by element in the order of the structure's list, and are given only where an element's atoms differ by 0.05 e or more.", "A Bader charge is not an oxidation state: in a salt it's usually smaller, and in an alloy it also counts how the atoms share the space.", "Our own script averages the atoms' charges, and gives any maximum of the density on a bond between two like atoms of a non-metal or metalloid to those atoms.", "Electrons between the atoms, as in an electride, count as an atom's unless the density has a maximum there.", "The values leave out spin–orbit coupling."], "values": {"mean_charges_e": {"La": 1.6, "Pt": -1.52, "Cu": -0.39, "Sn": 0.15}, "charges_of_unlike_sites_e": {"Sn1": -0.21, "Sn2": 0.52}, "mean_basin_volumes_Å3": {"La": 23.1, "Pt": 26.3, "Cu": 17.1, "Sn": 22.1}}, "structure": {"cell": {"a": 4.535, "b": 4.514, "c": 10.821, "beta": 90.84}, "sites": [["La", "2e", 0.2386, 0.25, 0.2407], ["Pt", "2e", 0.2524, 0.25, 0.633], ["Cu", "2e", 0.7888, 0.25, 1.0001], ["Sn", "2e", 0.279, 0.25, 0.8779], ["Sn", "2e", 0.7487, 0.25, 0.5004]], "relaxed_in": "r²SCAN", "starting_structure": "a calculated one from the Open Quantum Materials Database"}, "ground_state": {"method": "r²SCAN", "program": "our DFT code", "energy_above_hull_meV_per_atom": 1, "magnetic_order": "none"}, "run_times": {"this_property": ["Our DFT code, r²SCAN single point with Bader charges (10 atoms, 384 k-points): 20 s on 16 vCPUs (AMD EPYC)."]}}